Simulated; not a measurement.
{"formula": "K2TaCl6", "space_group": "I4/mmm", "property": "refractive index and optical absorption", "method": {"name": "r²SCAN+rVV10 by independent particles, moved to HSE06's gap, without excitons, local fields, phonons or spin–orbit coupling", "program": "dft", "known_error": "We have no test on magnets, and in our tests on 54 other crystals with direct gaps over 1.2 eV, it missed the refractive index measured below the gap by 3% on average."}, "notes": ["Spin–orbit coupling, which is left out, may change the gap and this spectrum.", "The onsets share the error of HSE06's gap. In our one test on a magnet of a 4d or 5d metal HSE06's gap was about 2 eV wider than the measured one, and in 44 magnetic insulators of 3d metals it missed by 0.7 eV on average.", "The remaining notes are on the crystal's structure and ground state.", "Without a U, the gap in r²SCAN+rVV10 of a compound with moments on an open d shell can be several times too narrow.", "The magnetic orders were compared without spin–orbit coupling, which is strong on Ta, and can change which is lowest.", "r²SCAN+rVV10 can choose the wrong magnetic order, or give one to a crystal that really has none."], "caution": "Some of these results are doubtful; see the notes after them.", "values": {"refractive_index_at_long_wavelengths": 1.83, "electronic_permittivity": 3.35, "refractive_index_at_589_nm": 1.87, "refractive_index_at_589_nm_by_polarisation": {"across c": 1.86, "along c": 1.88}, "birefringence_at_long_wavelengths": 0.033, "birefringence_at_589_nm": 0.024, "abbe_number": null, "onset_of_direct_absorption_at_1_per_μm_eV": 1.64, "onset_above_band_gap_eV": 0.27, "onset_of_direct_absorption_at_10_per_μm_eV": 2.73, "direct_absorption_at_589_nm_per_μm": 0.44, "efficiency_of_an_ideal_solar_cell_0.5_μm_thick_by_direct_absorption_percent": 7.9}, "measured": ["Measured on K2TaCl6 (phase not stated): refractive index 1.789."], "structure": {"cell": {"a": 7.154, "c": 9.231}, "sites": [["K", "4d", 0, 0.5, 0.25], ["Ta", "2a", 0, 0, 0], ["Cl", "4e", 0, 0, 0.2558], ["Cl", "8h", 0.2402, 0.2402, 0]], "relaxed_in": "r²SCAN+rVV10", "starting_structure": "a guess, made by putting other elements into a known structure and scaling its cell"}, "ground_state": {"method": "r²SCAN+rVV10", "program": "dft", "energy_above_hull_meV_per_atom": 7, "magnetic_order": "antiferromagnetic"}, "notes_on_the_results": {"notes": ["Every transition is moved up by 0.97 eV, which makes the least direct gap 1.37 eV, as in HSE06. That is also its band gap.", "The transition across r²SCAN+rVV10's least direct gap is forbidden or nearly so: its Kane energy 2|p|²/m is under 0.01 eV. No transition at that point up to 3.0 eV higher has a mean Kane energy of 1 eV.", "Some polarisation reaches 1 per μm at 1.56 eV, and each has done so by 2.02 eV. But they don't all reach it at once until 4.66 eV. By axis, it is first reached at 1.64 eV across c and 1.56 eV along c.", "Up to 8 eV, the mean ε₂, smoothed by 0.1 eV, has peaks of 0.19 at 1.7 eV, 0.87 at 2.8 eV, 3.2 at 5.0 eV and 3.3 at 5.4 eV.", "Light of 589 nm lies above the direct gap, so the index there is the real part of a complex one, which we haven't tested and which can change fast with the wavelength. The mean index rises by 0.1011 from 656 to 486 nm, for an Abbe number of 8.6, which doesn't count, since the crystal absorbs at or near those wavelengths.", "Sunlight (AM1.5G) offers 34.0 mA/cm² above the band gap of 1.37 eV, of which a film 500 nm thick on a mirror, with no reflection at its front, absorbs 8.3. With only the radiative loss of a perfect absorber with that gap, a film's efficiency would be 7.9%. That is as uncertain as the absorption near the edge.", "The shift exceeds the gap that it corrects, so the strength of the absorption near the edge is uncertain. Where that absorption is strong, the index is uncertain too, even at long wavelengths. In a magnet one shift for all transitions is crude, and those within an ion's own shell, which colour many such crystals, are missing.", "The order of its spins splits polarisations that the given structure makes alike, so the spread of the onsets is unsure, and the birefringence may owe something to that order.", "The remaining notes are on the crystal's structure and ground state.", "Another structure of this formula, one built by analogy with a form of K₂NbCl₆, in space group P4/mnc, lies 5 meV per atom below the crystal."]}, "run_times": {"this_property": ["HSE06 single point with band energies (18 atoms, 16 k-points, bands at 3 k-points, spin-polarised): 42 s on 16 vCPUs (Intel Xeon).", "r²SCAN+rVV10 single point with independent-particle optics (18 atoms, 96 k-points, 24-point k-mesh for the optics, 168 bands, k·p interpolation between the k-points, spin-polarised): 1.8 min on 16 vCPUs (Intel Xeon).", "r²SCAN+rVV10 single point with independent-particle optics (18 atoms, 96 k-points, 1 k-point for the optics, 33 empty bands, spin-polarised): 35 s on 16 vCPUs (Intel Xeon).", "Together these used 49 vCPU-minutes."]}}